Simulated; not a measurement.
{"formula": "K8H3Br4Cl", "space_group": "R-3m", "property": "effective masses", "method": {"name": "r²SCAN+rVV10 without spin–orbit coupling or phonons, as the bare bands' conductivity masses, averaged over each edge's carriers at 300 K", "program": "The DFT code and BoltzTraP2 26.3.1", "known_error": "We have no test on bands as narrow as its holes', whose masses depend strongly on the functional, and whose real carriers often hop as small polarons, while in our tests the electrons' masses of 12 semiconductors were 8% off HSE06's."}, "notes": ["A carrier's mass is the harmonic mean over directions.", "The distance to the next band is the least at one k-point, among the states within 0.1 eV of the edge.", "A density-of-states mass gives the effective density of states at 300 K, and can lie under the conductivity mass where a band isn't parabolic.", "Spin–orbit coupling splits a degenerate valence top, and can make the holes' density-of-states mass lighter.", "Values are capped at 50 mₑ. A heavier mass is only rough, and the interpolation's noise can make it far too light.", "The calculated cell is nearly 4 copies of a smaller one. That folds the bands, so the next band can be the same one, brought from another wavevector.", "The remaining notes are on the crystal's structure and ground state.", "The gap in r²SCAN+rVV10 is typically 20 to 30% too narrow, by our tests."], "values": {"electron_mass_mₑ": 0.6, "electron_masses_by_direction_mₑ": {"in the ab plane": 0.61, "along c": 0.57}, "electron_density_of_states_mass_mₑ": 0.58, "effective_density_of_conduction_states_at_300_K_per_cm3": 1.1e+19, "distance_to_the_next_conduction_band_eV": 0.09, "hole_mass_mₑ": 28, "hole_masses_by_direction_mₑ": {"in the ab plane": 22, "along c": "over 50"}, "hole_density_of_states_mass_mₑ": 20, "effective_density_of_valence_states_at_300_K_per_cm3": 2.3e+21, "distance_to_the_next_valence_band_eV": 0.0}, "structure": {"cell": {"a": 8.778, "c": 21.666}, "sites": [["K", "6c", 0, 0, 0.2401], ["K", "18h", 0.1621, 0.8379, 0.092], ["H", "9d", 0.5, 0, 0.5], ["Br", "3a", 0, 0, 0], ["Br", "9e", 0.5, 0, 0], ["Cl", "3b", 0, 0, 0.5]], "relaxed_in": "r²SCAN+rVV10", "starting_structure": "a calculated one from the Alexandria database"}, "ground_state": {"method": "r²SCAN+rVV10", "program": "dft", "energy_above_hull_meV_per_atom": 28, "magnetic_order": "none"}, "notes_on_the_results": {"notes": ["Holes: 22.4 mₑ in the ab plane and 63 along c, with a harmonic mean of 28.5. Their density-of-states mass, with all bands and valleys, is 20.4 mₑ. Two bands meet at the edge, to within 5 meV."]}, "run_times": {"this_property": ["r²SCAN+rVV10 single point with band energies, 5 runs (16 atoms, 3×3×3 k-mesh): from 14 s (bands at 119 k-points) to 27 s (bands at 320 k-points) on 16 vCPUs, summing to 1.7 min.", "BoltzTraP2, band interpolation and Boltzmann transport (16 atoms, 5 bands, 183 irreducible k-points): 3 s on 4 vCPUs (AMD EPYC).", "Together these used 27 vCPU-minutes."]}}